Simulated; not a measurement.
{"formula": "Cr2TiSe4", "space_group": "Cm", "property": "Bader charges", "method": {"name": "r²SCAN, with Bader's analysis of the density", "program": "our DFT code", "known_error": "In our tests on over 100 crystals, our DFT code's and VASP's mean charges of an element differed by 0.01 e in the median, and by about 0.3 e at most, in perchlorates, where our DFT code's match a calculation with all the electrons."}, "notes": ["Sites are numbered by element in the order of the structure's list, and are given only where an element's atoms differ by 0.05 e or more.", "A Bader charge is not an oxidation state: in a salt it's usually smaller, and in an alloy it also counts how the atoms share the space.", "Our own script averages the atoms' charges, and gives any maximum of the density on a bond between two like atoms of a non-metal or metalloid to those atoms.", "Electrons between the atoms, as in an electride, count as an atom's unless the density has a maximum there.", "The remaining notes are on the crystal's structure and ground state.", "Without a U, r²SCAN can turn an insulating sulfide or selenide with moments into a metal, as r²SCAN did GaV₄S₈ in our tests, though most such metals had no gap in HSE06 either.", "r²SCAN can give a metal moments that are too large, or that the real one lacks, and can choose the wrong order."], "values": {"mean_charges_e": {"Cr": 1.17, "Ti": 1.6, "Se": -0.99}, "charges_of_unlike_sites_e": {"Cr1": 1.2, "Cr2": 1.14, "Se1": -0.98, "Se2": -0.93, "Se3": -1.0, "Se4": -1.04}, "mean_basin_volumes_Å3": {"Cr": 11.4, "Ti": 10.3, "Se": 27.2}}, "structure": {"cell": {"a": 13.448, "b": 3.663, "c": 6.422, "beta": 115.98}, "sites": [["Cr", "2a", 0, 0, 0], ["Cr", "2a", 0.261, 0, 0.2806], ["Ti", "2a", 0.5205, 0, 0.5729], ["Se", "2a", 0.1422, 0, 0.8299], ["Se", "2a", 0.3806, 0, 0.7324], ["Se", "2a", 0.6259, 0, 0.2989], ["Se", "2a", 0.8962, 0, 0.2564]], "relaxed_in": "r²SCAN", "starting_structure": "a calculated one from the Alexandria database"}, "ground_state": {"method": "r²SCAN", "program": "our DFT code", "energy_above_hull_meV_per_atom": 17, "magnetic_order": "ferromagnetic"}, "notes_on_the_results": {"notes": ["The remaining notes are on the crystal's structure and ground state.", "The crystal lies 17 meV per atom above another structure of this formula, one from the Materials Project in space group C2/m."]}, "run_times": {"this_property": ["Our DFT code, r²SCAN single point with Bader charges (7 atoms, 648 k-points, spin-polarised): 47 s on 16 vCPUs (Intel Xeon)."]}}